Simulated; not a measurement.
{"formula": "WO3", "space_group": "P2_1/c", "property": "point defect", "of": {"defect": "Fe on W's site"}, "method": {"name": "DD-RSH-CAM supercell at one k-point, with the atoms relaxed from where r²SCAN left them after a search in PBEsol, and corrected for its size", "program": "VASP 6.6.1, with our DFT code for the band gap and the permittivities, and pydefect 0.10.1 for the correction", "known_error": "Only four levels of V to Ni in semiconductors were checked, which were 0.5 eV from measured ones on average and up to 1.2; those tests had no relaxation in the hybrid."}, "notes": ["Charges from +4 to −5 were calculated, in a supercell of 64 atoms whose images lie 10.4 Å apart. There, at one mean-value k-point, away from Γ, VASP relaxed 120 defect structures with PBEsol, and then, with r²SCAN, the best at each charge that the defect held. A relaxation stops, often at its first step in the second functional, once it is predicted to gain under 4 meV more in the first or 8 meV in the second, and that gain is counted. One that runs out of steps may have up to 50 meV left. The size correction (after Kumagai and Oba) uses a static permittivity of 10 to 60 by axis.", "The remaining notes are on the crystal's structure and ground state.", "The gap in r²SCAN is typically 20 to 30% too narrow, by our tests."], "caution": "Some of these results are doubtful; see the notes after them.", "structure": {"cell": {"a": 5.285, "b": 5.193, "c": 7.742, "beta": 91.37}, "sites": [["W", "4e", 0.2458, 0.2351, 0.2139], ["O", "4e", 0.0395, 0.5372, 0.2827], ["O", "4e", 0.2482, 0.1849, 0.4941], ["O", "4e", 0.4687, 0.5315, 0.7173]], "relaxed_in": "r²SCAN", "starting_structure": "a calculated one from the Materials Project"}, "values": {"stable_charges": null, "transition_levels": null}, "ground_state": {"method": "r²SCAN", "program": "our DFT code", "energy_above_hull_meV_per_atom": 0, "magnetic_order": "none"}, "notes_on_the_results": {"notes": ["VASP then relaxed the perfect cell and nine of the defect's structures in DD-RSH-CAM, on the same lattice. The perfect cell's atoms moved by up to 0.14 Å, which gained 0.66 eV, and the defect's structures were given the same moves beforehand. The valence-band top is the perfect cell's highest level, moved by r²SCAN's step from its k-point to the true top. The gap of 3.97 eV is DD-RSH-CAM's by our DFT code on r²SCAN's structure, plus the 0.03 eV by which relaxing widened it at the cell's k-point. These values leave out spin–orbit coupling, which narrows the ground state's gap by 0.02 eV. DD-RSH-CAM's share of exact exchange falls from 100% at short range to 19% at long range, which is the inverse of the crystal's electronic permittivity, and is half way between at 0.4 Å. Where a band edge is made of d levels whose shell isn't full, DD-RSH-CAM's gap can be far too wide: by 1 to 3 eV in the monoxides from MnO to NiO (Liu et al., 2020, J. Phys.: Condens. Matter 32, 015502). In our tests it is 0.7 eV too wide in TiO₂, whose shell is empty, and in LiCoO₂, whose cobalt has no moment, it is 6.5 eV where HSE06 gives 4.2.", "With r²SCAN, VASP also ran the states that are stable or nearly so in a larger supercell, of 160 atoms whose images lie 13.9 Å apart, but not every run there finished and came to rest. So they all keep the first cell's energies.", "Its levels in DD-RSH-CAM aren't settled, since not every run finished soundly.", "Counting from the valence-band top, the study from r²SCAN's energies, in HSE06's gap of 3.1 eV, has (+4/+1) unsettled at 0.51 eV; (+1/−1) at 1.15 eV; (−1/−3) at 1.66 eV; (−3/−4) at 2.70 eV. That puts (+1/−1) 1.93 eV, (−1/−3) 1.43 eV and (−3/−4) 0.39 eV below HSE06's conduction-band bottom. Not all of that study's levels are settled.", "These further numbers aren't settled. By DD-RSH-CAM's own states, at +4, +2, +1, 0, −2, −3, −4 and −5, (+1/−2) lies 1.51 eV above the valence-band top, (−2/−3) lies 1.78 eV below the conduction-band bottom and (−3/−4) lies 1.04 eV below the conduction-band bottom."]}, "run_times": {"this_property": ["Our DFT code, r²SCAN DFPT permittivity and Born charges with their ground state (16 atoms, 72 k-points, further k-points of its own for the field's response): 39 s on 16 vCPUs (Intel Xeon).", "Our DFT code, RPA@r²SCAN dielectric matrix at one q-point with its ground state (16 atoms, 4 k-points, 886 empty bands, 150 eV screening cutoff): 13 s on 16 vCPUs (AMD EPYC).", "Our DFT code, DD-RSH-CAM single point (16 atoms, 48 k-points): 74 s on 16 vCPUs (Intel Xeon).", "Our DFT code, DD-RSH-CAM's screened stand-in single point with band energies (16 atoms, 48 k-points, bands at 4 k-points): 93 s on 16 vCPUs (AMD EPYC).", "Our DFT code, r²SCAN single point (16 atoms, 48 k-points): 5 s on 4 vCPUs (AMD EPYC).", "Our DFT code, HSE06 single point with band energies (16 atoms, 48 k-points, bands at 4 k-points): 72 s on 16 vCPUs (Intel Xeon).", "Our DFT code, r²SCAN single point with band energies (16 atoms, 96 k-points, bands at 4 k-points): 7 s on 4 vCPUs (AMD EPYC).", "Our DFT code, r²SCAN DFPT Γ-point phonons, permittivity and Born charges with their ground state (16 atoms, 72 k-points, further k-points of its own for the field's response): 84 s on 16 vCPUs (Intel Xeon).", "pydefect, finite-size charge corrections, 125 runs: 1 to 4 s each on 4 vCPUs, summing to 4.8 min.", "Its runs, timed or not, include those on the perfect crystal, and the semilocal search for the defect's structures."]}}